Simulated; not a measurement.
{"formula": "PtHg2", "space_group": "P4/mmm", "property": "relaxed structure and ground state", "method": {"name": "r²SCAN", "program": "VASP 6.6.1", "in_general": "The crystal is relaxed with density functional theory in VASP, a plane-wave PAW code, using r²SCAN, a meta-GGA functional, with spin. DFT starts from a learned potential's guess (PET-MAD or PET-OMat) where that lies near the starting structure, and from the starting structure too where the guess goes far. A few collinear magnetic orders are tried wherever a moment survives, and the relaxation keeps the starting symmetry unless such an order lowers it. All this is at 0 K, for perfectly ordered crystals, without zero-point energy, spin–orbit coupling, a Hubbard U or long-range dispersion forces. VASP gives the energies, forces and stresses, and our own optimiser moves the atoms and the cell, with the stress corrected for the finite cutoff."}, "values": {"volume_Å3_per_atom": 22.33, "density_g_per_cm3": 14.78, "formation_energy_eV_per_atom": -0.108, "cohesive_energy_eV_per_atom": 2.3, "band_gap_eV": 0.0, "magnetic_order": "none"}, "structure": {"cell": {"a": 4.765, "c": 2.951}, "sites": [["Pt", "1a", 0, 0, 0], ["Hg", "2e", 0, 0.5, 0.5]], "relaxed_in": "r²SCAN", "starting_structure": "a measured one from the Crystallography Open Database", "before_relaxation": {"space_group": "P4/mmm", "cell": {"a": 4.687, "c": 2.913}, "sites": [["Pt", "1a", 0, 0, 0], ["Hg", "2e", 0, 0.5, 0.5]]}}, "measured": ["Measured at an unlisted temperature: a = 4.687 Å and c = 2.913 Å (Monatshefte für Chemie 84, 211, 1953; COD 1523216). The relaxed volume is 4.7% larger."], "notes_on_the_results": {"notes": ["Relaxed PtHg₂: space group P4/mmm, 3 atoms in the primitive cell, 22.33 Å³ per atom, 14.78 g/cm³", "Neighbours: Pt has 8 Hg at 2.80 Å and 2 Pt at 2.95 Å. Hg has 4 Pt at 2.80 Å and 6 Hg (2 at 2.95 and 4 at 3.37 Å).", "Formation energy: −0.108 eV per atom, from fcc Pt (space group Fm-3m) and solid Hg (space group R-3m).", "Magnetism: no moments. No lower state came from starting with parallel spins.", "Band gap (r²SCAN): none, so it is a metal. The density of states at the Fermi level, averaged over about 0.1 eV, is 0.31 per eV per atom."]}, "run_times": {"this_calculation": ["VASP, r²SCAN single point, 3 runs (3 atoms, light settings): from 27 s (350 k-points) to 70 s (350 k-points, spin-polarised) on 4 vCPUs (AMD EPYC), summing to 2.3 min.", "The learned potential PET-OMat, finite-difference Hessian to precondition DFT's relaxation, 2 runs (3 atoms): 10 to 12 s each on 4 vCPUs (Intel Xeon).", "VASP, r²SCAN relaxation (3 atoms, 300 k-points, 2 steps): 96 s on 4 vCPUs (AMD EPYC).", "VASP, r²SCAN relaxation (3 atoms, 1,536 k-points, 2 steps): 2.0 min on 16 vCPUs (AMD EPYC).", "VASP, r²SCAN single point with band energies (3 atoms, 648 k-points, bands at 165 k-points): 2.9 min on 4 vCPUs (AMD EPYC).", "Together these used 61 vCPU-minutes."]}}